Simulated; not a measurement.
{"formula": "Ti3Ta4Nb4", "space_group": "C2/m", "property": "electric field gradients and quadrupole couplings", "method": {"name": "r²SCAN", "program": "dft", "known_error": "In our tests on 74 crystals, 83 quadrupole couplings of various elements lay typically 10% from the measured ones, and within 25% four times in five, though small ones can be far off."}, "notes": ["The gradients are for atoms at rest. Vzz is the tensor's principal value of largest size. A coupling is the size of eQVzz/h, for the isotope's tabulated quadrupole moment Q (Stone, IAEA, INDC(NDS)-0833, 2021). A site's number counts its element's sites in the structure's order.", "Spin–orbit coupling is left out, which can move the gradients at and beside Ta. In our tests it moved some heavy elements' by next to nothing, and Bi's in Bi₂Se₃ by over half."], "caution": "Some of these results are doubtful; see the notes after them.", "structure": {"cell": {"a": 29.55, "b": 4.647, "c": 2.853, "beta": 93.62}, "sites": [["Ti", "2a", 0, 0, 0], ["Ti", "4i", 0.364, 0, 0.8769], ["Ta", "4i", 0.0909, 0, 0.6855], ["Ta", "4i", 0.2729, 0, 0.2068], ["Nb", "4i", 0.1816, 0, 0.4646], ["Nb", "4i", 0.4552, 0, 0.6114]], "relaxed_in": "r²SCAN", "starting_structure": "a calculated one from the Alexandria database"}, "values": {"sites": {"Ti1": {"Vzz_1e21_V_per_m2": -0.54, "asymmetry": 0.05, "isotope": "49Ti", "quadrupole_coupling_size_MHz": 3.21, "highest_NQR_line_MHz": 0.688}, "Ti2": {"Vzz_1e21_V_per_m2": 0.67, "asymmetry": 0.56, "isotope": "49Ti", "quadrupole_coupling_size_MHz": 4.0, "highest_NQR_line_MHz": 0.83}, "Ta1": {"Vzz_1e21_V_per_m2": -2.94, "asymmetry": 0.83, "isotope": "181Ta", "quadrupole_coupling_size_MHz": 225, "highest_NQR_line_MHz": 44.7}, "Ta2": {"Vzz_1e21_V_per_m2": 2.9, "asymmetry": 0.43, "isotope": "181Ta", "quadrupole_coupling_size_MHz": 222, "highest_NQR_line_MHz": 46.7}, "Nb1": {"Vzz_1e21_V_per_m2": 0.88, "asymmetry": 0.25, "Vzz_axis": "along b", "isotope": "93Nb", "quadrupole_coupling_size_MHz": 6.81, "highest_NQR_line_MHz": 1.13}, "Nb2": {"Vzz_1e21_V_per_m2": 1.04, "asymmetry": 0.08, "Vzz_axis": "along its bonds to Nb and Ti", "isotope": "93Nb", "quadrupole_coupling_size_MHz": 8.03, "highest_NQR_line_MHz": 1.34}}}, "ground_state": {"method": "r²SCAN", "program": "dft", "energy_above_hull_meV_per_atom": 31, "magnetic_order": "none"}, "notes_on_the_results": {"notes": ["At Nb1, a coarser mesh of k-points changes the gradient by 15%.", "At Nb2, a coarser mesh of k-points changes the gradient by 11%.", "By Löwdin's projections, Nb1's d orbitals hold 4.52 electrons, and dxy + dx²−y² − (dxz + dyz)/2 − dz² is −0.01, with z along the axis of Vzz; Nb2's d orbitals hold 4.54 electrons, and dxy + dx²−y² − (dxz + dyz)/2 − dz² is −0.01, with z along the axis of Vzz. These counts move charge from anions to cations, so they compare only between sites with like neighbours, and to about 0.03 electron. A positive imbalance makes Vzz more positive, but uneven p orbitals, which aren't counted, often outweigh it.", "At Ti1, Ti2, Ta1 and Ta2, a coarser mesh of k-points may change the gradient by up to a quarter, or by 0.04 × 10²¹ V/m² where it is small.", "Where the asymmetry is near 1, Vzz's sign and axis say little."]}, "run_times": {"this_property": ["r²SCAN single point with electric field gradients, 2 runs (11 atoms): 15 s (480 k-points) and 29 s (990 k-points) on 16 vCPUs (AMD EPYC).", "r²SCAN single point (11 atoms, 480 k-points): 21 s on 16 vCPUs (AMD EPYC).", "Together these used 17 vCPU-minutes."]}}